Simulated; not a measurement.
{"formula": "CrFe7Al4", "space_group": "P-3m1", "property": "magnetic ground state among collinear orders", "method": {"name": "r²SCAN", "program": "dft", "known_error": "On metals of V to Ni other than oxides and halides in our tests, it told rightly whether a magnet has a net moment or is an antiferromagnet in 82 of 96, made strong magnets' net moments 14% too large on average, and gave moments to 13 of 22 that have no magnetic order. Its competing phases and elements may have used any of our builds. Put on one zero, their energies agreed within 0.13 meV per atom in nine of ten, but about one magnetic run in fifty ended in another state."}, "notes": ["The moments are spins alone, and a site's is that within a sphere whose radius is about 0.4 of its atom's shortest bond.", "A label such as Fe1 counts that element's sites, in the structure's order.", "r²SCAN puts the magnetic metals Cr, Fe and Co too low in energy beside many of their compounds, so one that has been made can seem unstable, most of all where that element is among its competing phases.", "Plain r²SCAN's moments in the antiferromagnetic metals that we tested were about right where the measured ones are large, but 1 to 2 μB too high where those are about 2 μB or less. Plain r²SCAN also gives moments, small or large, to many metals that have no magnetic order."], "caution": "Some of these results are doubtful; see the notes after them.", "values": {"magnetic_order": "antiferromagnetic", "kind_of_order_is_decided_in_this_method": false, "net_moment_μB_per_formula_unit": 0.0, "site_moments_μB": {"Cr": [1.1, -1.1], "Fe1": [2.35, -2.35], "Fe2": [2.61, -2.61, 2.58, -2.58], "Fe3": [2.33, -2.33, 2.3, -2.3], "Fe4": [2.54, -2.54], "Al1": [0.1, -0.1], "Al2": [0.06, -0.06, 0.02, -0.02]}, "list_of_orders": [{"order": "Cr opposed to Fe (spins opposed in none of the Fe3–Fe4 pairs at 2.38 Å, none of the Fe1–Fe2 pairs at 2.42 Å, none of the Fe2–Fe4 pairs at 2.45 Å, all of the Cr–Fe3 pairs at 2.53 Å and all of the Cr–Fe1 pairs at 5.08 Å) (2.8 μB on Cr)", "energy_meV_per_magnetic_atom": 0}, {"order": "the ground state's order (spins opposed in none of the Fe3–Fe4 pairs at 2.38 Å, none of the Fe1–Fe2 pairs at 2.42 Å, none of the Fe2–Fe4 pairs at 2.45 Å, half of the Cr–Fe3 pairs at 2.53 Å and half of the Cr–Fe1 pairs at 5.08 Å)", "energy_meV_per_magnetic_atom": 8.2}, {"order": "parallel spins (no moment on Cr)", "energy_meV_per_magnetic_atom": 18.8}, {"order": "spins opposed in all of the Fe3–Fe4 pairs at 2.38 Å, none of the Fe1–Fe2 pairs at 2.42 Å, none of the Fe2–Fe4 pairs at 2.45 Å, all of the Cr–Fe3 pairs at 2.53 Å and none of the Cr–Fe1 pairs at 5.08 Å (2.5 μB on Cr)", "energy_meV_per_magnetic_atom": 122}]}, "structure": {"cell": {"a": 4.103, "c": 10.109}, "sites": [["Cr", "1a", 0, 0, 0], ["Fe", "1b", 0, 0, 0.5], ["Fe", "2c", 0, 0, 0.2573], ["Fe", "2d", "1/3", "2/3", 0.0832], ["Fe", "2d", "1/3", "2/3", 0.3213], ["Al", "2d", "1/3", "2/3", 0.5794], ["Al", "2d", "1/3", "2/3", 0.8399]], "relaxed_in": "r²SCAN", "starting_structure": "a calculated one from the Alexandria database"}, "ground_state": {"method": "r²SCAN", "program": "dft", "energy_above_hull_meV_per_atom": 87}, "notes_on_the_results": {"notes": ["By their coarse meshes of k-points, the list's energies can be several meV off.", "The magnetic order is undecided, since the lowest states are too close to rank with confidence. One of them has a net moment of 13.6 μB per formula unit, and the values are for another. Spins are parallel out to 2.46 Å, and opposed in half of the Cr–Fe3 pairs at 2.51 Å and in half of the Cr–Fe2 pairs at 2.60 Å.", "This is the lowest state found from 71 collinear starts. The list's distances and energies, per Cr or Fe atom, are from rougher runs with fewer k-points, on the structure relaxed from parallel spins. With the two compared states relaxed and with the full k-points, this state lies 16.2 meV per Cr or Fe atom below parallel spins. The order that is lowest in the list ends 2.1 meV per Cr or Fe atom above this one. The list leaves out further states, from +51 up.", "In its magnetic order, a distortion shifts atoms by up to 0.06 Å, which is averaged out in the structure that is given."]}}